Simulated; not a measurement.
{"material": "amorphous Sb₃₆Se₆₄", "nominal_atomic_percent": {"Sb": 36.0, "Se": 64.0}, "how_its_cells_were_made": "A learned potential (a NEP) cooled 6 melts of about 100 atoms (starting temperature 1200 K) at 0.7 to 2.1 K/ps, under 0.3 GPa, and another, PET-MAD, annealed them. VASP, in r²SCAN+rVV10 without spin, then relaxed each glass's atoms and volume at 0 K. The melts were cooled under a load, which was chosen to bring six trial glasses near their measured densities. So fast a quench leaves more disorder than a real glass has, and the composition may really crystallise or unmix.", "cell": "Number 4 of 6. One cell's values scatter about the glass's.", "atoms_in_the_cell": {"Sb": 36, "Se": 64}, "structure": {"method": "A learned potential's quench, last relaxed in r²SCAN+rVV10 by our DFT code.", "cubic_cell_side_angstrom": 14.458, "positions_angstrom": {"Sb": [[13.68, 8.02, 12.66], [10.42, 6.39, 7.67], [8.61, 3.41, 11.66], [0.42, 7.41, 2.05], [2.76, 7.21, 13.48], [8.43, 9.73, 9.69], [13.91, 10.43, 9.14], [9.13, 10.51, 2.5], [1.04, 12.39, 11.98], [4.95, 11.39, 11.48], [0.61, 14.22, 6.23], [12.39, 4.63, 4.66], [5.15, 13.79, 2.23], [12.0, 2.25, 11.13], [3.78, 3.2, 7.46], [9.59, 3.89, 1.92], [2.99, 9.5, 5.2], [1.4, 1.56, 13.16], [12.63, 11.71, 0.71], [7.26, 4.71, 7.2], [4.69, 5.67, 10.34], [6.65, 6.86, 13.52], [5.78, 8.52, 2.49], [6.54, 2.25, 4.16], [6.47, 11.08, 5.36], [11.53, 0.72, 1.87], [3.4, 3.33, 1.85], [14.14, 7.85, 6.02], [3.8, 12.37, 7.86], [0.95, 14.02, 2.37], [11.01, 13.8, 9.3], [8.69, 14.0, 6.33], [0.98, 4.63, 10.86], [9.95, 10.2, 13.0], [11.82, 11.29, 5.87], [7.79, 0.72, 14.41]], "Se": [[12.84, 10.25, 11.64], [5.52, 13.08, 9.63], [3.91, 2.71, 4.29], [0.92, 9.16, 14.28], [2.83, 14.25, 11.9], [1.99, 7.2, 10.9], [14.15, 12.94, 9.78], [2.88, 6.62, 1.7], [6.67, 1.86, 12.37], [7.99, 7.29, 7.36], [6.5, 6.24, 1.57], [8.61, 0.26, 8.79], [6.6, 2.57, 1.49], [12.1, 9.3, 1.79], [4.38, 7.44, 4.44], [14.08, 0.12, 14.4], [7.95, 8.68, 3.97], [12.87, 4.57, 13.22], [11.46, 10.21, 8.24], [2.59, 10.75, 10.6], [11.61, 7.9, 14.41], [5.27, 9.67, 7.73], [8.68, 11.4, 6.7], [4.77, 5.64, 7.35], [3.82, 11.49, 2.23], [0.09, 1.71, 10.87], [13.19, 12.62, 3.05], [4.61, 8.94, 13.57], [9.95, 1.82, 3.65], [7.94, 9.86, 0.28], [8.81, 5.08, 13.61], [2.38, 0.24, 8.03], [10.93, 6.7, 5.12], [0.91, 4.6, 8.26], [6.22, 2.24, 7.46], [2.37, 13.39, 4.53], [0.84, 9.48, 3.7], [7.32, 5.13, 10.16], [0.51, 5.37, 14.08], [10.53, 2.33, 0.03], [10.32, 13.01, 0.76], [3.68, 3.27, 10.15], [1.96, 8.2, 7.2], [5.91, 13.37, 14.29], [14.42, 11.58, 6.48], [9.72, 3.86, 7.69], [3.09, 0.79, 1.13], [0.12, 1.82, 3.62], [10.92, 14.45, 11.84], [0.37, 5.79, 4.56], [13.48, 6.02, 8.0], [9.35, 8.15, 11.54], [12.02, 5.01, 2.17], [7.5, 12.46, 3.3], [7.34, 4.69, 4.57], [12.09, 1.63, 8.59], [2.0, 12.04, 0.91], [5.74, 9.2, 10.01], [12.85, 5.39, 10.92], [5.45, 13.42, 6.05], [8.61, 11.76, 11.3], [11.37, 13.84, 6.12], [4.61, 5.14, 13.03], [0.73, 3.34, 1.96]]}}, "density": {"method": "The volume that VASP's r²SCAN+rVV10 gave after the learned potential's quench.", "known_error": "It was about 4% under the measured density in 32 chalcogenide glasses and films.", "g_per_cm3": 5.18}, "thermal_conductivity": {"method": "Calculated by the harmonic theory of Allen and Feldman, in r²SCAN+rVV10 without spin, by our plane-wave PAW DFT code. That relaxed the cell's atoms again at its volume, to 0.003 eV/Å, and found its force constants by perturbation theory, at 300 eV and Γ. They were interpolated to 4×4×4 wavevectors. The long-ranged forces of the Born charges are left out in this cell, where the filled and empty levels at that k-point, which may be a defect's, lie within 0.5 eV, and the levels there are smeared by 0.05 eV. A mode's diffusivity sums its couplings to the others by the heat flux, and we gave that sum's delta function a Gaussian's standard deviation of 0.33 meV, which is four spacings of the lower half of the modes. The modes have Bose–Einstein statistics, and the structure is frozen at every temperature. Anharmonicity, the long free paths of sound waves, any electrons' heat and a film's interfaces are left out.", "known_error": "It usually reads low, and it failed its check on changes. For about 35 chalcogenide glasses and films at room temperature, it gave a median of about 0.75 of the measured value, and 0.6 to 1.15 for eight in ten. Most bulk selenides read about 0.7, as did Ge₂Sb₂Te₅, the best-measured film, while one laboratory's films and two Te-rich glasses mostly read high. It followed the changes among bulk Ge–Ga–Se glasses, but among like tellurides it did worse than assuming none. Other temperatures are unchecked, and many such glasses soften or crystallise below 600 K.", "at_300_k_w_per_m_k": 0.164, "along_x_y_and_z_at_300_k_w_per_m_k": [0.189, 0.124, 0.177], "by_temperature_w_per_m_k": {"100 K": 0.146, "150 K": 0.156, "200 K": 0.16, "250 K": 0.162, "300 K": 0.164, "400 K": 0.165, "500 K": 0.165, "600 K": 0.166}}, "notes_on_the_results": {"remarks": ["1 of the 6 melts showed Bragg peaks at first, and ended amorphous only when cooled again, faster."]}, "run_times": ["r²SCAN+rVV10 relaxation, perturbation theory and Allen–Feldman sums in our DFT code (100 atoms): 1,066 s on 16 vCPUs (AMD EPYC)."]}